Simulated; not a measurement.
{"formula": "Ba2TiO4", "space_group": "I4/mmm", "property": "Seebeck coefficient against doping and temperature", "of": {"carriers": "holes"}, "method": {"name": "Boltzmann equation at a constant relaxation time, on r²SCAN's bands with spin–orbit coupling", "program": "The DFT code and BoltzTraP2 26.3.1", "known_error": "In our only tests with gaps over 1 eV in r²SCAN, on three oxides and TiCoSb, whose gaps reach 2.2 eV, it fell short of all 14 measured coefficients, typically by a third."}, "notes": ["BoltzTraP2 interpolated the bands from 221 k-points that symmetry leaves distinct, and misses further points near the edges by about 1 meV.", "Each mass is that of one parabolic band with as many holes and the same conductivity or Seebeck coefficient.", "The values without an axis are for grains of all orientations side by side.", "While one sign of carrier conducts, the coefficient depends on how the relaxation time changes with energy, and not on its length. The second set of values has scattering in proportion to the density of states, which in doped crystals missed measurements by more, nearly always falling short, and sometimes had the wrong sign.", "Doping only moves the Fermi level in the static crystal's bands, which is crude at 10²¹ per cm³. Phonon drag and polarons are left out, and whether the crystal can be so doped or so heated isn't calculated.", "The remaining notes are on the crystal's structure and ground state.", "The gap in r²SCAN is typically 20 to 30% too narrow, by our tests."], "caution": "Some of these results are doubtful; see the notes after them.", "values": {"net_doping_per_cm3": [1e+18, 1e+19, 1e+20, 1e+21], "seebeck_coefficient_microvolt_per_K": {"300 K": [660, 462, 268, 106], "600 K": [754, 556, 359, 173], "900 K": [806, 608, 410, 218]}, "seebeck_coefficient_with_scattering_by_density_of_states_microvolt_per_K": {"300 K": [601, 403, 212, 59], "600 K": [691, 492, 296, 113], "900 K": [743, 545, 348, 156]}, "seebeck_coefficient_by_axis_microvolt_per_K": {"a": {"300 K": [656, 458, 264, 99], "600 K": [750, 551, 355, 171], "900 K": [813, 615, 417, 228]}, "c": {"300 K": [665, 467, 273, 112], "600 K": [758, 559, 362, 175], "900 K": [801, 602, 404, 209]}}, "conductivity_over_relaxation_time_1e18_per_ohm_m_s": {"300 K": [0.019, 0.19, 1.9, 17], "600 K": [0.016, 0.16, 1.6, 15], "900 K": [0.013, 0.13, 1.3, 12]}, "conductivity_over_relaxation_time_by_axis_1e18_per_ohm_m_s": {"a": {"300 K": [0.015, 0.15, 1.4, 12], "600 K": [0.012, 0.12, 1.2, 10], "900 K": [0.0093, 0.093, 0.92, 8.5]}, "c": {"300 K": [0.028, 0.28, 2.8, 26], "600 K": [0.025, 0.25, 2.4, 23], "900 K": [0.019, 0.19, 1.9, 18]}}, "fermi_level_below_the_valence_band_top_eV": {"300 K": [-0.13, -0.07, -0.01, 0.09], "600 K": [-0.33, -0.21, -0.09, 0.05], "900 K": [-0.55, -0.37, -0.19, 0.0]}, "conductivity_mass_in_electron_masses": {"300 K": [1.5, 1.5, 1.5, 1.7], "600 K": [1.8, 1.8, 1.8, 1.9], "900 K": [2.2, 2.2, 2.3, 2.4]}, "seebeck_mass_in_electron_masses": {"300 K": [3.6, 3.6, 3.7, 3.8], "600 K": [3.8, 3.8, 3.8, 3.8], "900 K": [3.8, 3.8, 3.8, 3.7]}, "highest_power_factor_over_relaxation_time_1e10_W_per_m_K2_s": {"300 K": 20, "600 K": 43, "900 K": 55}, "doping_at_that_power_factor_per_cm3": {"300 K": 6e+20, "600 K": 1e+21, "900 K": 1e+21}, "seebeck_coefficient_at_that_power_factor_microvolt_per_K": {"300 K": 137, "600 K": 173, "900 K": 218}, "gap_of_these_bands_eV": 2.2}, "structure": {"cell": {"a": 4.006, "c": 13.346}, "sites": [["Ba", "4e", 0, 0, 0.3554], ["Ti", "2a", 0, 0, 0], ["O", "4c", 0, 0.5, 0], ["O", "4e", 0, 0, 0.1478]], "relaxed_in": "r²SCAN", "starting_structure": "a calculated one from the Alexandria database"}, "ground_state": {"method": "r²SCAN", "program": "dft", "energy_above_hull_meV_per_atom": 15, "magnetic_order": "none"}, "notes_on_the_results": {"notes": ["The bands have a gap of 2.20 eV, against a gap of 2.20 eV without spin–orbit coupling.", "Within 0.3 eV of their top, the valence bands have maxima at a point near k = (0.28, 0, 0.01) (4 valleys), at the zone-boundary point k = (0, 0, 1) (one valley, 0.14 eV lower), at the zone-boundary point k = (0.5, 0.5, 0) (2 valleys, 0.20 eV lower), at the zone-boundary point k = (0, 0, 1) (one valley, 0.24 eV lower) and further off at other points. Here k is in the reciprocal axes of the conventional cell. Valleys with a barrier of under 15 meV between them count as one.", "The highest power factor is sought among the dopings of 10¹⁷ to 10²¹ per cm³ that give the coefficient the carriers' own sign, and leave the Fermi level within 0.5 eV of the gap. At 600 and 900 K it is still rising at one of those limits.", "The remaining notes are on the crystal's structure and ground state.", "The crystal lies 15 meV per atom above another structure of this formula, a measured one (COD 2107242) in space group P2_1/c."]}, "run_times": {"this_property": ["r²SCAN+SOC single point with band energies, 3 runs (7 atoms, 100 k-points): from 6 s (bands at 48 k-points) to 16 s (bands at 145 k-points) on 16 vCPUs (Intel Xeon), summing to 30 s.", "BoltzTraP2, band interpolation and Boltzmann transport (7 atoms, 9 bands, 221 irreducible k-points): 8 s on 4 vCPUs (AMD EPYC).", "BoltzTraP2, band interpolation and search for valleys (7 atoms, 9 bands, 221 irreducible k-points): 4 s on 4 vCPUs (AMD EPYC).", "Together these used 8.8 vCPU-minutes."]}}